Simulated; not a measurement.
{"formula": "CoRu", "space_group": "Pmma", "property": "barrier to an atom's migration", "of": {"atom": "Co", "mechanism": "vacancy", "path": "the easiest"}, "method": {"name": "r²SCAN in a supercell, on paths from nudged elastic bands in the learned potential PET-OMat", "program": "The DFT code, with UPET 0.3.1 and ASE 3.30 for the paths"}, "notes": ["The barrier is the least energy, above the lowest form of one isolated vacancy, at which the hops that were found join into an endless path. The energy to make the vacancy, its binding to other defects, and zero-point motion are left out.", "The supercell has 64 atoms and repeats every 9.8 Å, with the crystal's lattice held. The vacancy is neutral, since the crystal is a metal.", "The potential's own values and the size corrections come from structures that the learned potential PET-OMat relaxed and DFT didn't. The potential was trained on PBE.", "Each energy has its own size correction, for the strain between the defect and its periodic copies, which the potential finds in a cell of 256 atoms.", "For such a defect a potential can be much farther from DFT than for a simple ion in a salt. PET-OMat takes no spins as input, and learned mostly from parallel ones.", "Fixed settings of the search for hops, unless a run says otherwise: BFGS relaxes the defect's forms to 0.015 eV/Å or for 150 steps, whichever comes first. A band starts with 5 to 9 images between its ends, and has springs of 1 eV/Å² and the improved tangent. FIRE moves it to 0.3 eV/Å or for 25 steps, and then, with its top image climbing and looser limits for the others, to 0.04 eV/Å or for 80 steps. A band that passes a resting place is split there. A top image that hasn't settled is then moved on its own, by BFGS. A hop is given up if its ends relax to other places, if over 0.12 eV/Å is left on its top image, or if an atom jumps over 2.2 Å between images. In a larger cell BFGS relaxes each form and saddle to 0.01 eV/Å or for 110 steps, with a saddle kept from moving along its band. Any band still running 120 minutes into the search is stopped, and so is any relaxation at 180 minutes.", "Fixed settings of DFT's correction of a hop: it takes up to 10 quasi-Newton steps, which start from the potential's force constants and move no atom over 0.2 Å. They end once the next is predicted to change the energy by under 0.02 eV, or 0.06 after the last that is allowed, and that change is added. A saddle whose first forces reach 0.15 eV/Å (rms) is also tested by a step off it, if any step is left.", "The remaining notes are on the crystal's structure and ground state.", "r²SCAN puts the magnetic metals Cr, Fe and Co too low in energy beside many of their compounds, so one that has been made can seem unstable, most of all where that element is among its competing phases.", "r²SCAN can give a metal moments that are too large, or that the real one lacks, and can choose the wrong order."], "caution": "Some of these results are doubtful; see the notes after them.", "values": {"barrier_eV": 1.78, "path_crosses_the_crystal": "along b", "hops_calculated_in_DFT": [{"between": "two Co sites", "length_Å": 2.65, "direction": "along b", "saddle_above_the_lowest_form_eV": 1.78}, {"between": "two Co sites", "length_Å": 2.53, "direction": "in the ac plane", "saddle_above_the_lowest_form_eV": 1.81}], "neighbours_of_the_moving_atom": {"at_the_limiting_saddle": "4 Ru at 2.27 to 2.49 Å and 4 Co at 2.72 Å", "nearest_other_atom_there": "Ru at 3.26 Å", "nearest_Ru_there_had_they_not_moved": "1.99 to 2.43 Å", "nearest_Ru_when_it_is_on_its_lattice_site": "8 at 2.54 to 2.62 Å"}, "size_correction_in_the_barrier_eV": 0.09, "by_the_learned_potential_alone": {"barrier_eV": 2.03, "energies_along_the_limiting_hop_without_size_correction_eV": [0.0, 0.42, 1.42, 1.95, 1.4, 0.41, 0.0], "limiting_hop_bows_by_Å": 0.2}}, "structure": {"cell": {"a": 4.134, "b": 2.654, "c": 4.422}, "sites": [["Co", "2e", 0.25, 0, 0.1644], ["Ru", "2f", 0.25, 0.5, 0.6747]], "relaxed_in": "r²SCAN", "starting_structure": "an ordered model of a disordered alloy, made by putting other elements into a structure from the Materials Project or the Crystallography Open Database and relaxing it with the learned potential PET-OMat"}, "ground_state": {"method": "r²SCAN", "program": "dft", "energy_above_hull_meV_per_atom": 183, "magnetic_order": "antiferromagnetic"}, "notes_on_the_results": {"notes": ["For the vacancy, DFT's energy is that of a structure which the potential relaxed and DFT didn't, since DFT's forces on it were already small. Only hops between Co's own sites were tried, though in an alloy a path through another element's may be lower.", "The supercell's net moment is 2.0 μB with the vacancy at rest, and 1.2 at the saddle, where the moving Co has 2.0. Each was started from one pattern of spins, and other states of the spins or orbitals, which weren't searched, could shift the barrier. Hops that differ only in the spins of their two sites count as one, so another of them may be lower.", "On the potential's vacancy and saddle, r²SCAN found forces of 0.12 eV/Å (rms). Relaxing the saddle in r²SCAN moved atoms by up to 0.05 Å. That took 2 steps for the saddle.", "By the potential alone, on structures that it relaxed and with its size corrections, joining hops into one network in the ab plane takes 0.06 eV more than its own easiest path.", "No barrier is given for all three directions, since the search in the learned potential found no path in all three directions among the hops of up to 6.3 Å that it screened. It dropped 7 of those, for lying over about 5 eV halfway or for sliding to another resting place. Longer hops weren't tried.", "In the supercell the potential has 1.95 eV for the saddle that limits its own easiest path, and on the same structures, with no atom moved, a second potential, MACE-MPA-0, has 1.84 eV.", "The search follows a limited number of forms and hops, and can miss a lower path. Of 9 candidate hops, 2 were followed to a saddle."]}, "run_times": {"this_property": ["The learned potential PET-OMat, relaxations and nudged elastic bands for a vacancy's hops (63 atoms, at least 2 paths, minima and saddles relaxed again with 255 atoms): 6.5 min on 16 vCPUs (AMD EPYC).", "The learned potential PET-OMat, finite-difference Hessian to precondition DFT's steps, 3 runs (63 atoms): 20 to 45 s each on 4 vCPUs, summing to 90 s.", "r²SCAN single point, 7 runs (63 atoms, 72 k-points, spin-polarised): 2.9 to 6.9 min each on 16 vCPUs (AMD EPYC), summing to 32 min.", "Together these used 10 vCPU-hours."]}}